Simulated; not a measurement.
{"formula": "BaScHS2", "space_group": "P4/mmm", "property": "spin–orbit splittings at the band edges", "method": {"name": "r²SCAN with spin–orbit coupling", "program": "dft", "known_error": "In our tests on 11 semiconductors with no atom heavier than tellurium, r²SCAN's split-off energies were typically 5% under the measured ones (in Carrier and Wei, arXiv:cond-mat/0403409), while its gaps are usually too narrow, and its spin splittings have had only one test against measurement (Sakano et al., arXiv:1205.3005)."}, "notes": ["The bands, and so the gap, were made self-consistent with spin–orbit coupling, with no atom moved.", "The crystal has an inversion, which with time reversal keeps every level twofold, so no band's spins are split.", "The remaining notes are on the crystal's structure and ground state.", "The gap in r²SCAN is typically 20 to 30% too narrow, by our tests."], "structure": {"cell": {"a": 5.074, "c": 4.132}, "sites": [["Ba", "1a", 0, 0, 0], ["Sc", "1d", 0.5, 0.5, 0.5], ["H", "1c", 0.5, 0.5, 0], ["S", "2e", 0, 0.5, 0.5]], "relaxed_in": "r²SCAN", "starting_structure": "a calculated one from the Alexandria database"}, "values": {"r²SCAN_gap_without_the_coupling_eV": 1.7, "r²SCAN_gap_with_the_coupling_eV": 1.7, "valence_top_at": "A", "conduction_bottom_at": "R", "valence_spin_splitting_meV": 0, "valence_spin_splitting_coefficient_α_eV_Å": 0, "conduction_spin_splitting_meV": 0, "conduction_spin_splitting_coefficient_α_eV_Å": 0}, "ground_state": {"method": "r²SCAN", "program": "dft", "energy_above_hull_meV_per_atom": 32, "magnetic_order": "none"}, "notes_on_the_results": {"notes": ["Without the coupling, neither edge is a threefold level that lies clear of the other bands, so no split-off energy is given."]}, "run_times": {"this_property": ["r²SCAN+SOC single point with band energies (5 atoms, 96 k-points, with a search for the band edges over many further k-points): 12 s on 16 vCPUs (Intel Xeon)."]}}